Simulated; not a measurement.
{"formula": "Cu2U3S7", "space_group": "P6_3", "property": "refractive index and optical absorption", "method": {"name": "r²SCAN by independent particles, moved to HSE06's gap, without excitons, local fields, phonons or spin–orbit coupling", "program": "dft", "known_error": "We have no test on magnets, and in our tests on 54 other crystals with direct gaps over 1.2 eV, it missed the refractive index measured below the gap by 3% on average."}, "notes": ["Spin–orbit coupling, which is left out, splits a partly filled f shell, and may change the gap and this spectrum markedly.", "The onsets share the error of HSE06's gap. We have no test on such magnets, and in our tests on four magnetic dioxides of actinides HSE06 missed the measured gap by 0.3 eV on average.", "Coordinates of k are in the reciprocal axes of the conventional cell.", "The remaining notes are on the crystal's structure and ground state.", "A partly filled 5f shell has several states in r²SCAN, and a calculation can end in one that is up to 0.1 eV per atom above the lowest, with another gap and another ranking of the magnetic orders.", "The ground state's moments on uranium are the spins alone, without the orbital moments that spin–orbit coupling brings. The real moments on uranium, and their order, may be quite different, or they may vanish.", "r²SCAN puts the filled 5f levels of uranium too high and the empty ones too low, so the real gap may be much wider than r²SCAN's.", "r²SCAN can choose the wrong magnetic order, or give one to a crystal that really has none."], "caution": "Some of these results are doubtful; see the notes after them.", "structure": {"cell": {"a": 9.772, "c": 5.745}, "sites": [["Cu", "2a", 0, 0, 0], ["Cu", "2b", "1/3", "2/3", 0.1509], ["U", "6c", 0.1506, 0.3803, 0.5374], ["S", "2b", "1/3", "2/3", 0.7573], ["S", "6c", 0.0852, 0.5695, 0.2888], ["S", "6c", 0.1067, 0.258, 0.0164]], "relaxed_in": "r²SCAN", "starting_structure": "a calculated one from the Materials Project"}, "values": {"refractive_index_at_long_wavelengths": 3.31, "electronic_permittivity": 10.9, "refractive_index_at_589_nm": 3.29, "refractive_index_at_589_nm_by_polarisation": {"across c": 3.38, "along c": 3.13}, "birefringence_at_long_wavelengths": 0.237, "birefringence_at_589_nm": 0.254, "abbe_number": null, "onset_of_direct_absorption_at_1_per_μm_eV": 1.37, "onset_above_band_gap_eV": 0.09, "onset_of_direct_absorption_at_10_per_μm_eV": 1.53, "direct_absorption_at_589_nm_per_μm": 21, "efficiency_of_an_ideal_solar_cell_0.5_μm_thick_by_direct_absorption_percent": 30.5}, "ground_state": {"method": "r²SCAN", "program": "dft", "energy_above_hull_meV_per_atom": 0, "magnetic_order": "ferromagnetic"}, "notes_on_the_results": {"notes": ["Every transition is moved up by 0.90 eV, which makes the least direct gap 1.37 eV, as in HSE06. The band gap in HSE06 is 1.28 eV, and without phonons nothing is absorbed between the two.", "The transition across r²SCAN's least direct gap, at a point near k = (0.17, 0, 0), is weak: its Kane energy 2|p|²/m is 0.05 eV, as a mean over polarisations (0.08 across c and 0.00 along c). The first transition at that point whose mean Kane energy is 1 eV or more lies 2.59 eV higher.", "The polarisations' onsets lie close together: their spread, from where one reaches 1 per μm to where all do, is 0.05 eV.", "Up to 8 eV, the mean ε₂, smoothed by 0.1 eV, has peaks of 8.1 at 1.7 eV, 8.5 at 3.1 eV and 8.1 at 6.3 eV.", "Light of 589 nm lies above the direct gap, so the index there is the real part of a complex one, which we haven't tested and which can change fast with the wavelength. The mean index rises by 0.0221 from 656 to 486 nm, for an Abbe number of 102.7, which doesn't count, since the crystal absorbs at or near those wavelengths.", "Sunlight (AM1.5G) offers 36.3 mA/cm² above the band gap of 1.28 eV, of which a film 500 nm thick on a mirror, with no reflection at its front, absorbs 33.7 by direct transitions. With only the radiative loss of a perfect absorber with that gap, a film's efficiency would be 30.5%. That is as uncertain as the absorption near the edge.", "The shift exceeds the gap that it corrects, so the strength of the absorption near the edge is uncertain. Where that absorption is strong, the index is uncertain too, even at long wavelengths. In a magnet one shift for all transitions is crude, and those within an ion's own shell, which colour many such crystals, are missing. With uranium, spin–orbit coupling could lower the edge by anything from almost nothing to about 1.2 eV, and no value from this spectrum is corrected for that. If p, d or f levels of uranium form a band edge, spin–orbit coupling mixes them, which can brighten a weak or forbidden transition, though not one that parity forbids. r²SCAN misplaces the f levels of uranium, so the transitions from or to them are unreliable."]}, "run_times": {"this_property": ["HSE06 single point with band energies, 2 runs (24 atoms, 36 k-points, bands at 6 k-points, spin-polarised): 13 to 17 min each on 32 vCPUs (AMD EPYC).", "PBEsol+U single point, 2 runs (24 atoms, 12 k-points, spin-polarised): 55 s to 5.4 min each on 4 vCPUs (AMD EPYC).", "PBEsol+U search for the lowest filling of the orbitals (24 atoms, 12 k-points, spin-polarised, light settings): 11 min on 4 vCPUs (AMD EPYC).", "r²SCAN single point with independent-particle optics, 2 runs (24 atoms, 128 k-points, spin-polarised): 5.4 min (1 k-point for the optics, 101 empty bands) and 49 min (164 empty bands, k·p interpolation between the k-points) on 16 vCPUs (AMD EPYC).", "Together these used 31 vCPU-hours."]}}